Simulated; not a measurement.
{"film": "amorphous In–Ga–Zn oxide (In:Ga:Zn = 1:4:1)", "defect": "one added F", "series": "Added F atoms in amorphous In–Ga–Zn oxide (In:Ga:Zn = 1:4:1), from site to site", "method": "Plane-wave PAW DFT in our DFT code, at the one k-point (¼, ¼, ¼) and at the film's own fixed lattice. r²SCAN found the structures, with the middle of a smooth cutoff at 330 eV in the searches and then at 540 eV. HSE06, DD-PBE0 and HISS are single points at those structures, at 510 eV. DD-PBE0 has 1/ε∞ = 0.294 of exact exchange, by the film's calculated ε∞, and HISS is a double range-separated hybrid. An even number of electrons was relaxed without spin, and then tested for a lower magnetic state in r²SCAN, but not in the hybrids. \"HSE06, relaxed\" is no single point, but has each structure converged again in HSE06. At each charge DFT relaxed starting structures about the site. Where a first round of those gave a form of the wanted sort, with an even number of electrons, a learned potential proposed more. The lowest form of that sort was taken, which needn't be the lowest in the cell. Where hops were searched, it then settled, step by step, into any lower minimum that it reaches with its charge kept, either over less than 0.2 eV or, if that minimum is no hop away, by a way no higher than its lowest hop. The film wasn't annealed about it. Only the ion F⁻ was searched, between the film's atoms or in the place of an O that it pushes out. The first starts lay within about 3.5 Å of the chosen O, and were followed wherever they relaxed to. A formation energy has the Fermi level at the same method's conduction edge, counts F from ½F₂ at rest, and has Kumagai and Oba's correction for a charge's images. The edges are from a 2×2×2 mesh through Γ. Electrons that spread over more than a quarter of the atoms are the band's, and give no value. Atoms' charges and spins, lengths and harmonic wavenumbers are r²SCAN's, the last with all but the defect's own atoms held. A free energy adds the ideal gases, those atoms' modes and an O₂'s spin states, less the chosen O's three modes for each O of the film that those atoms include or replace, and no other change in the film's vibrations or edges. To see whether the glass itself had relaxed, each of r²SCAN's forms was undone and relaxed, which can miss a gain. A form one hop away wasn't, and may include one. It's the end of a hop that was recorded, and others may end lower. In, Ga and Zn count as bonded to O, F or N within 2.65, 2.35 and 2.5 Å, and to Cl within 0.35 more. Two anions are bonded within 2.1 Å, or 2.3 with Cl. A metal's count of O leaves out an added O₂. Its bond to O is broken or made if it passes that length by 0.15 Å on both sides. Coordinates are in Å from the middle of the defect's anions, or from the O that has most of a lone hole, as are a form's distances to the chosen site and to other forms. The film's change leaves out any atom that is added or taken out, with its bonds.", "film's_making": "The film is modelled by 8 cubic, periodic and stoichiometric cells of 174 atoms, with no surface and no hydrogen of their own. A learned potential cooled each from a melt, at 10 K/ps from 1,900 to 700 K, at no pressure. r²SCAN relaxed the cells to zero pressure, though a cube keeps a shear stress of about 1 GPa, and aged them: it put a vacancy (neutral, and +2) or a proton at each O, or a hydride beside each metal atom, relaxed, undid that and relaxed again, and kept any form that was over 0.04 eV lower with no O–O or metal–metal bond. A wider search can still find lower ones. A sputtered or ALD film isn't made so, and its structure may differ.", "known_errors": "At 30 sites of ten such defects in three compositions, r²SCAN's search was repeated with up to twice the starts and other random shakes. Of their 55 forms, 51 kept their energy within 0.05 eV. The other four differed by 0.3 to 0.5 eV (20 to 35% of r²SCAN's mean gap), two each way, so a search can miss a lower form. In cells four times as large, relaxed again in r²SCAN at the lower cutoff and with no new search, 55 formation energies moved by 0.13 eV, and 39 levels by 0.12 (root mean squares; both about 9% of that gap). Those of charged added O, of two holes and of two trapped electrons moved by up to 0.5. At the same structures, 16 r²SCAN levels differed in VASP by 0.04 eV, and 47 formation energies by 0.08 (root mean squares; 3 and 6% of that gap).", "lab_check": "No energy or level of this defect in an amorphous film was compared with a measurement, so those and their trends with composition are unchecked. In crystals, the enthalpies of making ZnF₂ and GaF₃ from their metals' oxides and F₂, with O₂ given off, were compared with measured ones, at 298 K and with r²SCAN's harmonic modes. HSE06's were 2.5% off (0.05 eV for each F; a root mean square), within our bar of 0.2 eV, r²SCAN's and DD-PBE0's 3%, and HISS's 6%. HSE06's gap of amorphous InGaZnO₄ is 21% under measured ones, and DD-PBE0's and HISS's are 8 to 9% over.", "cell": {"atoms": "In12 Ga48 Zn12 O102", "side_Å": 12.8, "film's_density_g/cm³": 5.53}, "site": "cell 8, site 73, an O that was chosen at random, apart from its cell's others", "cell's_gap_eV": {"r²SCAN": 1.56, "HSE06": 2.76, "DD-PBE0": 3.91, "HISS": 3.7, "HSE06, relaxed": 2.81}, "calculated_static_permittivity_in_the_correction": 11.9, "charges": [{"charge": "−1", "starting_structures": "45", "it_is": "a fluoride ion", "its_anions": [{"atom": "F", "its_metals_(and_how_many_O_each_has)": "Ga at 1.84 Å (3 O), Ga at 2.19 Å (5 O)", "Bader_charge_e": -0.79}], "from_the_chosen_site_Å": 3.12, "film's_change": {"furthest_move": "Ga by 1.31 Å", "move_over_0.5_Å": "2 Ga and 1 O", "bonds_broken": "2 Ga–O", "bonds_made": "2 Ga–O"}, "atoms_within_3.5_Å_xyz": "F 0.00 0.00 0.00; Ga 0.16 1.82 -0.24; Ga 1.48 -1.45 -0.71; O -1.62 0.74 -1.82; O -2.02 -1.73 0.20; O 1.12 -2.29 0.93; O 2.71 -0.11 -0.20; O 1.40 1.99 1.24; Ga -2.69 -0.18 -0.57; In -0.80 -1.87 1.97; O -0.53 0.04 2.87; O 0.20 -2.48 -1.68; O 0.79 2.22 -1.88; O 1.77 -0.56 -2.46; In 0.17 0.66 -3.14; O -2.99 1.14 0.65; O -0.76 3.19 0.57; Ga 0.82 1.31 2.97; Ga -1.48 -2.87 -1.17", "its_own_atoms'_wavenumbers_cm⁻¹": [478, 279, 202], "formation_energy_eV": {"r²SCAN": -3.42, "HSE06": -3.26, "DD-PBE0": -3.74, "HISS": -3.71, "HSE06, relaxed": -3.28}, "of_which_the_images'_correction_in_r²SCAN_eV": 0.09, "to_add_for_a_free_energy_eV": {"against": "1 bar of F₂", "100 °C": 0.34}}], "notes": ["At charge −1, this is the form into which it settled while its hops were searched, 0.06 eV under the first search's lowest in r²SCAN.", "At charge −1, the film doesn't go back once the defect is undone, but in r²SCAN stays 0.80 eV over where it began."], "note_on_the_runs": "A run of rough relaxations has up to four, with the time of all and the steps of the longest.", "run_times": ["rough r²SCAN relaxations of a search, in our DFT code, 14 runs (174 to 175 atoms): 86 to 2,037 s each on 4 vCPUs (AMD EPYC, AMD EPYC 9755, Intel Xeon).", "relaxations with a learned potential, and not DFT (175 atoms): 7 s on one shared H100.", "r²SCAN relaxation and single point, in our DFT code, 5 runs (174 to 175 atoms): 142 to 328 s each on 8 vCPUs (AMD EPYC, Intel Xeon).", "single points in HSE06, DD-PBE0, HISS, with the search for lower states, in our DFT code, 3 runs (174 to 175 atoms): 39 to 66 s each on one H100.", "HSE06 relaxation and single point, in our DFT code, 3 runs (174 to 175 atoms): 24 to 27 s each on one H100.", "r²SCAN force constants by finite differences, in our DFT code, 3 runs (174 to 175 atoms): 220 to 360 s each on 8 vCPUs (AMD EPYC, AMD EPYC 9755, Intel Xeon).", "the molecule F₂ in each method, with its modes, in our DFT code (2 atoms): 341 s on 8 vCPUs (Intel Xeon).", "rough r²SCAN relaxations of a search, in our DFT code (174 atoms): 40 s on 8 vCPUs (AMD EPYC).", "single points in r²SCAN, HSE06, DD-PBE0, HISS, with the search for lower states, in our DFT code (174 atoms): 137 s on one H100.", "single points in HSE06, with the search for lower states, in our DFT code (174 atoms): 43 s on one H100."]}